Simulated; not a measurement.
{"formula": "Y3TiNi8", "space_group": "R3m", "property": "relaxed structure and formation energy", "method": {"name": "r²SCAN", "program": "dft", "known_error": "On alloys and other crystals with few anions or none in our tests, it missed measured formation enthalpies by 0.05 eV per atom and volumes by 1.5% on average. Its competing phases and elements may have used any of our builds. Put on one zero, their energies agreed within 0.13 meV per atom in nine of ten, but about one magnetic run in fifty ended in another state."}, "notes": ["A learned potential took the relaxation's first steps, and DFT finished it. No distortion of lower symmetry was looked for, except any that an order of spins or orbitals brings, so the crystal may be unstable against one.", "The hull is built from a list of measured and predicted phases of these elements, in the same method. Most of those were relaxed by a learned potential and then loosely by DFT, which in a few left the potential's cell as it was.", "In our tests the cohesive energies of 22 transition metals missed by 0.4 eV per atom on average, and a compound carries its elements' errors in proportion.", "The states at the Fermi level are averaged over about 0.1 eV.", "A label such as Y1 counts that element's sites, in the structure's order.", "The formation energy is relative to hcp Y (ferromagnetic in r²SCAN, unlike the real metal; the moments lower that metal by about 40 meV per Y atom), ω-Ti (lower in r²SCAN than its usual form) and ferromagnetic fcc Ni.", "Our list of phases has no other structure of this formula, so none was compared."], "values": {"formation_energy_eV_per_atom": -0.322, "energy_above_hull_meV_per_atom": 81, "cohesive_energy_eV_per_atom": 4.84, "band_gap_eV": 0.0, "states_at_fermi_level_per_eV_per_atom": 0.66, "unenhanced_sommerfeld_coefficient_mJ_per_K2_per_mol_of_atoms": 1.54, "density_g_per_cm3": 7.55, "volume_Å3_per_atom": 14.36, "magnetic_order": "none", "dimensions_of_bonding": 3, "is_polar": true, "nearest_neighbours_Å": {"Ni–Ni": 2.42, "Ti–Ni": 2.77, "Y–Ni": 2.79}, "neighbours": {"Y1": "12 Ni (3 at 2.79, 3 at 2.90 and 6 at 2.91 Å), 3 Ti at 2.99 Å and 1 Y at 3.09 Å", "Y2": "12 Ni (3 at 2.91, 6 at 2.93 and 3 at 2.99 Å) and 4 Y at 3.09 Å", "Y3": "12 Ni (6 at 2.88, 3 at 2.93 and 3 at 3.09 Å), 1 Ti at 2.99 Å and 3 Y at 3.09 Å", "Ti": "12 Ni (3 at 2.77, 3 at 2.89 and 6 at 2.91 Å) and 4 Y at 2.99 Å", "Ni1": "6 Ni (3 at 2.42 and 3 at 2.44 Å), 3 Ti at 2.89 Å and 3 Y at 2.90 Å [icosahedron]", "Ni2": "6 Ni (3 at 2.52 and 3 at 2.54 Å) and 6 Y (3 at 2.91 and 3 at 2.93 Å) [icosahedron]", "Ni3": "6 Ni at 2.42 to 2.54 Å, 4 Y (1 at 2.79, 2 at 2.88 and 1 at 2.99 Å) and 2 Ti at 2.91 Å [icosahedron]", "Ni4": "6 Ni at 2.44 to 2.52 Å, 1 Ti at 2.77 Å and 5 Y (2 at 2.91, 2 at 2.93 and 1 at 3.09 Å) [icosahedron]"}, "lowest_mixture_of_other_formulas": [{"formula": "Y15Ni32", "space_group": "F-43m", "share_of_atoms": 0.461, "formation_energy_eV_per_atom": -0.371, "structure_is_from": "the Materials Project"}, {"formula": "TiNi3", "space_group": "P6_3/mmc", "share_of_atoms": 0.333, "formation_energy_eV_per_atom": -0.465, "structure_is_from": "the Materials Project"}, {"formula": "YNi", "space_group": "Pnma", "share_of_atoms": 0.206, "formation_energy_eV_per_atom": -0.374, "structure_is_from": "the Materials Project"}], "energy_above_that_mixture_meV_per_atom": 81}, "structure": {"cell": {"a": 4.956, "c": 24.315}, "sites": [["Y", "3a", 0, 0, 0], ["Y", "3a", 0, 0, 0.1271], ["Y", "3a", 0, 0, 0.5082], ["Ti", "3a", 0, 0, 0.6312], ["Ni", "3a", 0, 0, 0.3152], ["Ni", "3a", 0, 0, 0.8152], ["Ni", "9b", 0.1664, 0.8336, 0.9015], ["Ni", "9b", 0.1684, 0.8316, 0.396]], "relaxed_in": "r²SCAN", "before_relaxation": {"source": "a guess, made by putting other elements into a known structure and scaling its cell", "space_group": "R3m", "cell": {"a": 5, "c": 24.505}, "sites": [["Y", "3a", 0, 0, 0], ["Y", "3a", 0, 0, 0.1255], ["Y", "3a", 0, 0, 0.5004], ["Ti", "3a", 0, 0, 0.6247], ["Ni", "3a", 0, 0, 0.3122], ["Ni", "3a", 0, 0, 0.8125], ["Ni", "9b", 0.1652, 0.8348, 0.8979], ["Ni", "9b", 0.1687, 0.8313, 0.3939]]}}, "notes_on_the_results": {"notes": ["No lower state came from starting with parallel or opposed spins."]}, "run_times": {"relaxation_and_ground_state": ["The learned potential PET-OMat, first guess at the structure, which DFT may not use (12 atoms): 6 s on 4 vCPUs (AMD EPYC).", "r²SCAN single point, 7 runs (12 atoms): from 13 s (196 k-points, light settings) to 37 s (196 k-points, spin-polarised, light settings) on 4 vCPUs (Intel Xeon), summing to 2.8 min.", "r²SCAN single point, 3 runs (24 atoms, spin-polarised, light settings): from 24 s (98 k-points) to 58 s (128 k-points) on 16 vCPUs (Intel Xeon), summing to 2.1 min.", "r²SCAN relaxation (12 atoms, 256 k-points, 6 steps): 20 s on 16 vCPUs (Intel Xeon).", "r²SCAN single point with band energies (12 atoms, 256 k-points, bands at 150 k-points): 26 s on 16 vCPUs (Intel Xeon).", "Together these used 58 vCPU-minutes."]}}